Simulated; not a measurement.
{"formula": "PdSe6Cl2", "space_group": "P2_1/c", "property": "band gap under pressure", "method": {"name": "r²SCAN+rVV10, from cells of slightly less and more volume with the shape and atoms relaxed, at 0 K", "program": "dft", "known_error": "In our tests of r²SCAN on nine mostly stiff crystals without moments, the gap's dE/d ln V was on average 1.0 eV from the measured one and its dE/dP 7 meV per GPa, though a soft crystal's error per GPa can be many times that."}, "notes": ["Its molecules, chains or layers are only weakly bound to one another, so the modulus, and any slope per GPa, is rough.", "The remaining notes are on the crystal's structure and ground state.", "In our tests on compounds of Rh, Ir, Pd, Pt or Au with oxygen or a halogen, the gap in r²SCAN+rVV10 was typically 30 to 50% narrower than HSE06's, which may itself be too wide."], "structure": {"cell": {"a": 4.291, "b": 8.493, "c": 12.96, "beta": 99.42}, "sites": [["Pd", "2a", 0, 0, 0], ["Se", "4e", 0.0243, 0.1346, 0.3581], ["Se", "4e", 0.1828, 0.7308, 0.9929], ["Se", "4e", 0.1805, 0.12, 0.6487], ["Cl", "4e", 0.3788, 0.0302, 0.1478]], "relaxed_in": "r²SCAN+rVV10", "starting_structure": "a calculated one from the Materials Project"}, "values": {"gap_slope_with_pressure_meV_per_GPa": -93.5, "gap_slope_with_log_volume_eV": 1.73, "least_direct_gap_slope_with_log_volume_eV": 1.59, "hydrostatic_bulk_modulus_GPa": 18.5}, "ground_state": {"method": "r²SCAN+rVV10", "program": "dft", "energy_above_hull_meV_per_atom": 7, "band_gap_eV": 1.22, "magnetic_order": "none"}, "notes_on_the_results": {"notes": ["With 2% less and more volume (steps of 0.02 in ln V), and the shape and atoms relaxed, the pressure changes by +0.40 and −0.34 GPa, which is a bulk modulus of 18.5 GPa. Each 1% of volume changes a by 0.73%, b by 0.12% and c by 0.18%, and the angles too.", "The r²SCAN+rVV10 gap changes by −34 meV when squeezed and by +35 meV when stretched, so dE/d ln V is 1.73 eV and dE/dP is −93.5 meV per GPa.", "The least direct gap changes by −31 meV when squeezed and by +32 meV when stretched, so its dE/d ln V is 1.59 eV and its dE/dP is −86.0 meV per GPa."]}, "run_times": {"this_property": ["r²SCAN+rVV10 relaxation in a fixed cell, 9 runs (18 atoms, 84 k-points): from 20 s (1 step) to 2.1 min (5 steps) on 16 vCPUs (Intel Xeon), summing to 6.8 min.", "r²SCAN+rVV10 single point with band energies, 3 runs (18 atoms, 24 k-points, bands at 43 k-points): 12 to 16 s each on 16 vCPUs (Intel Xeon), summing to 41 s.", "Together these used 2.0 vCPU-hours."]}}